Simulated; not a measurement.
{"formula": "La2Rh4GaAs3", "space_group": "P-4m2", "property": "magnetic moments under pressure", "method": {"name": "r²SCAN, from cells of slightly less and more volume with the shape and atoms relaxed, at 0 K", "program": "dft", "known_error": "In our tests of r²SCAN on three strongly magnetic metals, the net moment's fall with pressure was within 12% of the measured one in two of them, but three times too small in YFe₂, and in 29 crystals whose d ln m/d ln V was 1 or more, another meta-GGA found no magnetic order in half, and typically differed by a factor of two in the rest."}, "caution": "Some of these results are doubtful; see the notes after them.", "structure": {"cell": {"a": 4.273, "c": 10.146}, "sites": [["La", "2g", 0, 0.5, 0.2543], ["Rh", "1a", 0, 0, 0], ["Rh", "1b", 0.5, 0.5, 0], ["Rh", "2g", 0, 0.5, 0.6258], ["Ga", "1c", 0.5, 0.5, 0.5], ["As", "1d", 0, 0, 0.5], ["As", "2g", 0, 0.5, 0.8673]], "relaxed_in": "r²SCAN", "starting_structure": "a calculated one from the Alexandria database"}, "values": {"log_moment_slope_with_log_volume": null, "hydrostatic_bulk_modulus_GPa": null}, "ground_state": {"method": "r²SCAN", "program": "dft", "energy_above_hull_meV_per_atom": 51, "magnetic_order": "antiferromagnetic", "kind_of_order_is_decided_in_this_method": false}, "notes_on_the_results": {"notes": ["Under pressure the cell's shape doesn't follow smoothly, so the numbers that follow may be far off, and don't count as results. With 2% less and more volume (steps of 0.02 in ln V), and the shape and atoms relaxed, in the same magnetic order, the pressure changes by +2.61 and −2.62 GPa, which is a bulk modulus of 131 GPa. Each 1% of volume changes a by 0.52% and c by −0.03%. The moments are lost when squeezed, so no slope is given. From the squeezed cell to the stretched one, the integral of the spin density's size is 0.000, 0.072 and 0.091 μB per atom.", "Its elastic constants didn't settle whether the structure is mechanically stable, and these results are for it with its symmetry kept.", "The remaining notes are on the crystal's structure and ground state.", "The magnetic order is undecided, since the lowest states are too close to rank with confidence. Only some starts reach its moments, and DFT often gives such a metal moments that the real one lacks, so this one's may not be real."]}, "run_times": {"this_property": ["r²SCAN relaxation in a fixed cell, 9 runs (20 atoms, 256 k-points, spin-polarised): from 49 s (1 step) to 1.7 min (4 steps) on 16 vCPUs, summing to 13 min."]}}